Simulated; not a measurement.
{"formula": "La4PdAu3", "space_group": "Pmm2", "property": "orbital make-up of the electronic states", "method": {"name": "r²SCAN, with Löwdin's projections of the states", "program": "our DFT code", "known_error": "In our tests on 61 crystals, our DFT code and VASP agreed within 0.05 eV on a centre and 1 point on a share nine times in ten, but another choice of orbitals often changes a share by 10 to 60% of itself, and typically moves a centre by 0.1 eV, or by 0.3 for an early metal's d and 0.7 for a metal's p."}, "notes": ["Our DFT code projects the states on free atoms' orbitals, made orthogonal by Löwdin's method, and our own script averages over energy, so counts and shares are approximate.", "A shell's centre is the mean energy of the middle 80% of its filled states, over all its element's atoms, and its marks are the means around their 10% and 90% points. Its count includes its share of the bonds, so a formally empty shell has one too.", "Energies are from the Fermi level, and states are counted down to −12 eV, or −17 for La 5d. A shell may have gaps between its marks, so its centre is a mean and needn't be a level. Weight in a distant band can pull a mark far out, and the centre too.", "Densities of states are of both spins, and are converged to about 5%, except beside narrow peaks and in dips. Those at the Fermi level are averaged over about 0.1 eV, so beside a steep edge they take in its tail.", "The rest of the states lies in shells that aren't named, such as most elements' outer s, or in no orbital, as between the atoms. Most metals' empty p shells aren't projected on, so their neighbours' counts and shares take in part of that weight.", "The d shell of La is wide enough to take in part of the neighbours' states, so its weight in the filled states and at the Fermi level can be too high.", "The f shell of La is empty in the free atom, so its count is mixed in from other states, and its weight in the filled states and at the Fermi level depends much on the projection.", "These states are calculated without spin–orbit coupling, which would split Au 5d."], "values": {"filled_shells": {"La 5d": {"electrons_per_atom": 2.2, "centre_eV": -2.14, "lower_mark_eV": -5.4, "upper_mark_eV": -0.2}, "La 4f": {"electrons_per_atom": 0.2, "centre_eV": -2.18, "lower_mark_eV": -5.2, "upper_mark_eV": -0.1}, "Pd 4d": {"electrons_per_atom": 9.2, "centre_eV": -3.18, "lower_mark_eV": -3.9, "upper_mark_eV": -2.7}, "Au 5d": {"electrons_per_atom": 9.5, "centre_eV": -5.06, "lower_mark_eV": -5.6, "upper_mark_eV": -4.3}}, "states_at_the_fermi_level_per_eV_per_atom": 0.81, "mean_states_per_eV_per_atom_in_ranges_from_the_fermi_level": {"−1.5 to 0 eV": 0.56, "−0.3 to 0 eV": 0.86, "0 to 0.3 eV": 0.66, "0 to 1.5 eV": 1.19}, "shares_at_the_fermi_level_percent": {"La 5d": 66, "La 4f": 7, "Au 5d": 2, "Pd 4d": 1, "the rest": 23}, "states_at_the_fermi_level_per_eV_per_atom_of_its_element": {"La 5d": 1.07, "La 4f": 0.11, "Pd 4d": 0.096, "Au 5d": 0.052}}, "structure": {"cell": {"a": 3.987, "b": 4.766, "c": 11.456}, "sites": [["La", "1a", 0, 0, 0], ["La", "1b", 0, 0.5, 0.277], ["La", "1c", 0.5, 0, 0.5118], ["La", "1d", 0.5, 0.5, 0.7757], ["Pd", "1a", 0, 0, 0.7287], ["Au", "1b", 0, 0.5, 0.5563], ["Au", "1c", 0.5, 0, 0.2291], ["Au", "1d", 0.5, 0.5, 0.0528]], "relaxed_in": "r²SCAN", "starting_structure": "a calculated one from the Alexandria database"}, "ground_state": {"method": "r²SCAN", "program": "our DFT code", "energy_above_hull_meV_per_atom": 4, "magnetic_order": "none"}, "notes_on_the_results": {"notes": ["Within 1.5 eV of the Fermi level the density of states, per eV and atom and averaged over about 0.1 eV, is highest (1.81) at +1.20 eV. Within 1.5 eV of the Fermi level it is lowest (0.13) at the lower end of that range."]}, "run_times": {"this_property": ["Our DFT code, r²SCAN single point with density of states (8 atoms, 216 k-points, 1,428-point k-mesh for the density of states): 54 s on 16 vCPUs (AMD EPYC)."]}}